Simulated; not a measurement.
{"formula": "Y2FeGa8", "space_group": "P4/mmm", "property": "magnetic moments under pressure", "method": {"name": "r²SCAN, from cells of slightly less and more volume with the shape and atoms relaxed, at 0 K", "program": "dft", "known_error": "In our tests of r²SCAN on three strongly magnetic metals, the net moment's fall with pressure was within 12% of the measured one in two of them, but three times too small in YFe₂, and in 29 crystals whose d ln m/d ln V was 1 or more, another meta-GGA found no magnetic order in half, and typically differed by a factor of two in the rest."}, "notes": ["The remaining notes are on the crystal's structure and ground state.", "r²SCAN puts the magnetic metals Cr, Fe and Co too low in energy beside many of their compounds, so one that has been made can seem unstable, most of all where that element is among its competing phases.", "r²SCAN can give a metal moments that are too large, or that the real one lacks, and can choose the wrong order."], "structure": {"cell": {"a": 4.222, "c": 11.124}, "sites": [["Y", "2g", 0, 0, 0.3074], ["Fe", "1a", 0, 0, 0], ["Ga", "2e", 0, 0.5, 0.5], ["Ga", "2h", 0.5, 0.5, 0.3058], ["Ga", "4i", 0, 0.5, 0.1168]], "relaxed_in": "r²SCAN", "starting_structure": "a calculated one from the Alexandria database"}, "values": {"log_moment_slope_with_log_volume": 1.58, "hydrostatic_bulk_modulus_GPa": 78.7}, "ground_state": {"method": "r²SCAN", "program": "dft", "energy_above_hull_meV_per_atom": 30, "magnetic_order": "antiferromagnetic"}, "notes_on_the_results": {"notes": ["With 2% less and more volume (steps of 0.02 in ln V), and the shape and atoms relaxed, in the same magnetic order, the pressure changes by +1.64 and −1.50 GPa, which is a bulk modulus of 78.7 GPa. Each 1% of volume changes a by 0.35% and c by 0.30%.", "The integral of the spin density's size, which is 0.25 μB per atom, changes by −3.28% when squeezed and by +3.05% when stretched, so d ln m/d ln V is 1.58."]}, "run_times": {"this_property": ["r²SCAN relaxation in a fixed cell, 5 runs (22 atoms, 243 k-points, spin-polarised): from 22 s (2 steps) to 47 s (4 steps) on 16 vCPUs, summing to 2.9 min."]}}